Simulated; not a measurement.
{"formula": "VSi2", "space_group": "P6_422", "property": "sound speeds, the Debye temperature, and rough estimates of the thermal conductivity", "method": {"name": "Christoffel's equation for sound, starting from the crystal as relaxed in LDA", "program": "dft", "run_in": "LDA", "by_quantity": ["Debye temperature, longitudinal speed of sound, transverse speed of sound: LDA, from the elastic constants"], "in_general": "The elastic constants, from strained cells in the ground state's own method, give the speeds and the Debye temperature. Cahill's model gives the conductivity of a glass, and Slack's formula a rough one for the crystal, with no scattering calculated and the anharmonicity guessed from Poisson's ratio. In our test on 51 measured crystals, with r²SCAN's elastic constants, Slack's was typically off by a factor of 2.6, either way. The ground state's own program gives the stresses. Our own scripts fit the elastic constants to them, and apply the published formulas."}, "values": {"longitudinal_sound_speed_of_a_polycrystal_in_km/s": 9.18, "shear_sound_speed_of_a_polycrystal_in_km/s": 5.75, "Debye_mean_of_the_sound_speeds_in_km/s": 6.33, "highest_sound_speed_in_any_direction_in_km/s": 9.89, "lowest_sound_speed_in_any_direction_in_km/s": 5.45, "acoustic_impedance_of_a_polycrystal_in_MRayl": 44.7, "Debye_temperature_from_the_elastic_constants_in_K": 819, "least_lattice_thermal_conductivity_at_300_K_by_Cahill's_model_in_W/(m_K)": 1.51, "lattice_thermal_conductivity_at_300_K_by_Slack's_formula_in_W/(m_K)": null}, "structure": {"cell": {"a": 4.492, "c": 6.274}, "sites": [["V", "3c", 0.5, 0, 0], ["Si", "6i", 0.1633, 0.3266, 0]], "relaxed_in": "LDA", "starting_structure": "a measured one from the Crystallography Open Database"}, "notes_on_the_results": {"notes": ["Sound, from the elastic constants by the DFT code's LDA: in a polycrystal 9.18 km/s lengthwise and 5.75 in shear, from a bulk modulus of 195 GPa, a shear modulus of 161 GPa and a density of 4.87 g/cm³. Its acoustic impedance is 44.7 MRayl.", "The three waves' speeds in km/s are 9.13, 5.92 and 5.45 along a; 9.89, 5.45 and 5.45 along c. Over all directions they range from 5.45 to 9.89.", "Debye temperature: 819 K, from a mean speed of 6.33 km/s, which is over the single crystal's directions and weights the slowest waves most.", "Cahill's model gives 1.51 W/(m K) at 300 K for the conductivity that its lattice would have as a glass, which is roughly the least that it could have.", "In LDA it is a metal, whose electrons carry and scatter heat, so Slack's estimate is left out."]}, "run_times": {"this_calculation": ["LDA relaxation in a fixed cell for the elastic constants, 4 runs (9 atoms, 2,475 k-points): from 9 s (3 steps) to 2.1 min (5 steps) on 16 vCPUs, summing to 3.8 min."]}}